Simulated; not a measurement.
{"formula": "Pb3Zr2TiO9", "space_group": "P3m1", "property": "refractive index and optical absorption", "method": {"name": "r²SCAN by independent particles, moved to HSE06's gap, without excitons, local fields, phonons or spin–orbit coupling", "program": "dft", "known_error": "In our tests on 54 crystals with direct gaps over 1.2 eV, it missed the refractive index measured below the gap by 3% on average, while Abbe numbers were about a quarter too high, and absorption near the edge was often only half the measured."}, "notes": ["The onsets share the error of HSE06's gap. In our tests on 35 oxides of early transition metals to which it gave over 4 eV, HSE06's gap was always wider than the measured one, mostly an edge of absorption, by 1.0 eV on average.", "The remaining notes are on the crystal's structure and ground state.", "In a wide-gap oxide of Ti, V, Nb, Ta, Mo or W, the gap in r²SCAN is typically 0 to 15% below the measured edge of absorption, by our tests.", "With spin–orbit coupling a gap in r²SCAN is usually too narrow, so it needn't be nearer the real one than the gap without."], "caution": "Some of these results are doubtful; see the notes after them.", "structure": {"cell": {"a": 5.787, "c": 7.201}, "sites": [["Pb", "1a", 0, 0, 0], ["Pb", "1b", "1/3", "2/3", 0.3345], ["Pb", "1c", "2/3", "1/3", 0.6543], ["Zr", "1a", 0, 0, 0.535], ["Zr", "1b", "1/3", "2/3", 0.88], ["Ti", "1c", "2/3", "1/3", 0.2056], ["O", "3d", 0.1593, 0.8407, 0.7409], ["O", "3d", 0.4997, 0.5003, 0.0823], ["O", "3d", 0.8225, 0.1775, 0.3996]], "relaxed_in": "r²SCAN", "starting_structure": "a calculated one from the Materials Project"}, "values": {"refractive_index_at_long_wavelengths": 2.35, "electronic_permittivity": 5.54, "refractive_index_at_589_nm": 2.44, "refractive_index_at_589_nm_by_polarisation": {"across c": 2.46, "along c": 2.4}, "birefringence_at_long_wavelengths": 0.05, "birefringence_at_589_nm": 0.062, "abbe_number": 21, "onset_of_direct_absorption_at_1_per_μm_eV": 4.02, "onset_above_band_gap_eV": 0.01, "onset_of_direct_absorption_at_10_per_μm_eV": 4.48, "direct_absorption_at_589_nm_per_μm": 0, "efficiency_of_an_ideal_solar_cell_0.5_μm_thick_by_direct_absorption_percent": 0.0}, "ground_state": {"method": "r²SCAN", "program": "dft", "energy_above_hull_meV_per_atom": 36, "magnetic_order": "none"}, "notes_on_the_results": {"notes": ["Every transition is moved up by 0.71 eV, which makes the least direct gap 4.01 eV, as in HSE06. That is also its band gap.", "The transition across r²SCAN's least direct gap, at L, is allowed: its Kane energy 2|p|²/m is 1.19 eV, as a mean over polarisations (1.1 across c and 1.3 along c).", "The polarisations' onsets lie close together: their spread, from where one reaches 1 per μm to where all do, is 0.01 eV.", "Up to 11 eV, the mean ε₂, smoothed, has a peak of 10 at 7.0 eV.", "Spin–orbit coupling, which is left out, narrows the least direct gap by 0.26 eV, and may move the onsets by as much.", "The remaining notes are on the crystal's structure and ground state.", "Another structure of this formula, one from the Materials Project in space group Cm, lies 9 meV per atom below the crystal."]}, "run_times": {"this_property": ["HSE06 single point with band energies (15 atoms, 36 k-points, bands at 4 k-points): 33 s on 16 vCPUs (AMD EPYC).", "r²SCAN single point with independent-particle optics, 2 runs (15 atoms, 100 k-points): 18 s (1 k-point for the optics, 39 empty bands) and 10 min (61 empty bands) on 4 vCPUs (AMD EPYC).", "Together these used 50 vCPU-minutes."]}}